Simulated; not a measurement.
{"title": "Cl₂ breaking the Si–O back bond of (*O)₃SiCl, on amorphous SiO₂ with 4.1 OH per nm², at site 1", "sort": "cleavage of a back bond", "process": "chemical etching, by neutral molecules or atoms in a vacuum, with no ions, light or solvent", "equation": "(*O)₃SiCl + Cl₂(g) → (*O)₂SiCl₂ + *OCl", "notation": "A star marks an atom that is bound to the rest of the solid, a dot a dangling bond, and (g) one molecule or atom in the gas.", "surface": "amorphous SiO₂ with 4.1 OH per nm². On the reacting Si atom, Cl took the place of OH. The values are those of this slab's site 1 alone, and a glass's other sites can differ widely, even with the same formula.", "molecules": ["Cl₂, chlorine"], "series": [{"series": "A molecule breaks one of a surface atom's bonds (the proton's relay: none; the surface: amorphous SiO₂ with 4.1 OH per nm²; the site: 1; the bond: to *O (a back bond); the atom's end groups: Cl; the atom's bonds to the solid: 3)", "what_changes": "the etchant", "here": "Cl₂"}, {"series": "A molecule breaks one of a surface atom's bonds (the etchant: Cl₂; the proton's relay: none; the surface: amorphous SiO₂ with 4.1 OH per nm²; the site: 1; the bond: to *O (a back bond); the atom's bonds to the solid: 3)", "what_changes": "the atom's end groups", "here": "Cl"}, {"series": "A molecule breaks one of a surface atom's bonds (the etchant: Cl₂; the proton's relay: none; the atom's end groups: Cl; the atom's bonds to the solid: 3; the kind of bond: one to the solid)", "what_changes": "the surface and its site, and where an atom has unlike bonds the one that breaks", "here": "amorphous SiO₂ with 4.1 OH per nm²; site 1; (*O)₃SiCl; bond to *O (a back bond)"}, {"series": "A molecule breaks one of a surface atom's bonds (the etchant: Cl₂; the proton's relay: none; the surface: amorphous SiO₂ with 4.1 OH per nm²; the site: 1; the atom's end groups at first: Cl; the kind of bond: one to the solid; the earlier steps' gas: HCl)", "what_changes": "the number of earlier steps on that atom", "here": "0, (*O)₃SiCl, bond to *O (a back bond)"}, {"series": "A molecule breaks one of a surface atom's bonds (the etchant: X₂; the proton's relay: none; the surface: amorphous SiO₂ with 4.1 OH per nm²; the site: 1; the bond: to *O (a back bond); the atom's end groups: X; the atom's bonds to the solid: 3)", "what_changes": "the halogen X", "here": "Cl"}], "method": {"slab": "The slab was cut from a glass that the learned potential PET-MAD-S 1.6 quenched from the melt, and that r²SCAN+rVV10 relaxed to zero stress. Its lower part is held, and the cut bonds there are capped with H or OH. That potential chose which silanols to condense, and annealed the top, and r²SCAN+rVV10 then chose among several forms. For this record DFT relaxed all but the 34 held atoms of the slab's 100 (Si₂₉H₁₁O₅₉Cl), in a periodic cell of 12.05 by 12.04 Å at 91° (1.45 nm²) that is 27.5 Å high. The cell's sides and the held atoms' places were set beforehand, with our DFT code, another plane-wave PAW code.", "dft": "Plane-wave PAW DFT in VASP 6.6.1, with a cutoff of 500 eV, the Γ point alone, Gaussian smearing of 0.01 eV and a dipole correction. Each gas is one molecule in a box, at the same cutoff. The PAW datasets are VASP's Cl_h, H_GW, O_GW_new and Si, whose projectors are applied in real space on slabs. Structures were converged on r²SCAN+rVV10's own forces, to 0.03 eV/Å unless a doubt says otherwise, by our optimiser, in which a learned potential only chooses the next point. Each energy is then a single point from a fresh start, with its total moment held at a whole number. Where a closed shell on a slab had orbitals that polarise easily, or a narrow gap, a start with opposed moments was tried too, and a triplet if that won, if the gap was narrow or, in r²SCAN+rVV10, if one atom had filled and empty levels close together. A molecule with a small gap was tried at other total moments. Other methods began from r²SCAN+rVV10's moments, and on a slab kept an open shell's total. The lowest state is given, and that search can miss a lower one. The values in HSE06-D3(BJ), rev-vdW-DF2 and RPBE are such single points on r²SCAN+rVV10's structures, and not those methods' own minima or saddles. RPBE has no dispersion term, so can put a state that dispersion binds, as it does a large adsorbed molecule, far too high. Short launches in RPBE start each run, seed its spins, and print the charges of r²SCAN+rVV10's orbitals, which they then hold still. Their energies and forces, of which VASP can warn, aren't used. HSE06's exact exchange is on VASP's coarser grid (PRECFOCK = Fast), which by an estimate puts about 1% of such cases off by 0.02 to 0.05 eV, or over 10% of a small value.", "search": "Paths were searched with the potential PET-MAD (PET-MAD-S 1.6, learned from r²SCAN without spin), with D3(BJ) added. From 3 choices of reacting atoms it relaxed 179 poses with the bonds half made, tried to climb from 28 of them to saddles, and drove the bonds from 16 other starts, and found 37 paths, repeats included. 6 of the lowest paths were then tried in DFT. The record gives one that runs downhill from the gas if there is one, and otherwise the lowest, preferring those without side reactions. Each saddle has a negative curvature in DFT, and was followed down on both sides. A lower path, or another reaction altogether, may exist. Any barrier between the gas and the path's start wasn't searched for in DFT. Beside those counts, a second search from 40 new starts, with another learned potential, offered DFT no further path. Paths that begin after some other reaction were refused. The lowest product was also sought by a second search, from new starts. DFT also relaxed another form of the surface before the step, which another step's search on this surface had reached.", "clusters": "A value “on a cluster” is the slab's in HSE06-D3(BJ), plus the named method's less HSE06-D3(BJ)'s on H5Cl3O3Si2, which is cut from each structure around the reacting atoms, with H on its 5 cut bonds. A gas is its own cluster. Those runs are PySCF's, all-electron and scalar-relativistic (X2C), with density fitting and no counterpoise correction. The functionals are in x2c-TZVPPall with added diffuse functions, and the VV10 and rVV10 terms are evaluated on densities that were converged without them. CCSD(T) is on restricted Hartree–Fock orbitals in x2c-TZVPPall, with a frozen core, and without the empty natural orbitals that MP2 and HSE06 hardly fill. MP2 adds those orbitals and the step to x2c-QZVPPall with diffuse functions, without extrapolating. Whatever the cluster leaves out, such as most of a molecule's binding by dispersion, stays the hybrid's. As a test of the cut, the change from r²SCAN+rVV10 to HSE06-D3(BJ) in the barrier differs by 0.04 eV between cluster and slab, or 1% of that value. In six steps of deposition, ωB97M-V's values on a cluster lay a mean 0.07 eV (6%) from its values on the whole slab in our DFT code, mostly binding more, and 0.19 eV (25%) for one adsorption.", "zero_point_terms": "They are harmonic, from the vibrations of 8 atoms at and around the reacting bonds, with all the others held. DFT's are from central differences of 0.03 Å, which soften the turning of an X–H, so that a free H₂'s or HF's reads up to about 200i cm⁻¹. "}, "known_errors": ["Where 17 saddles from the same search were set against experiments, mostly for small molecules on silicon and metals, r²SCAN+rVV10's energy from the gas was off by 0.38 eV on average (70% of their mean size), and too low in 16. Against seven measured activation energies of eliminations from silanes, halodisilanes and germanes in the gas, r²SCAN+rVV10 with zero-point terms was off by 0.18 eV on average (8%), and missed our mark on the changes between like reactions (0.28 eV off, or about 100% of their mean size). On those molecules ωB97M-V (7%) and CCSD(T) (5%) met our marks. The highest step of one atom's removal didn't predict the measured activation energies of eight whole etches of Si and SiO₂, and missed our mark. Three of those, all by halogens or their atoms, had a stage for which no path to a stable product was found, and the other five were off by 0.8 eV on average (about 80%). These checks, and any counts of repeated searches, are from calculations in our DFT code, another code. The quickest 26 of 28 steps that were searched afresh in both codes had the same sort of outcome, though in one a search found only a part of the path. Their r²SCAN+rVV10 barriers and other energies differed by a mean 0.018 eV (under 2%), and by at most 0.05 eV but for two reaction energies (0.13 and 0.28 eV), whose searches probably found different products. The other 2 weren't compared.", "In a random 44 steps with a whole barrier, a harder search from another seed moved that by a mean 0.04 eV (3%), and lowered no highest saddle by over 0.05 eV, but in two it found only a barrier 0.3 or 0.5 eV (5 or 48%) higher. Of eight with a partial or stray path, it lowered one by 1.05 eV (75% of those barriers' mean). Of 11 with no barrier, it gave a saddle in one. ", "Energies are electronic ones, extrapolated to no smearing, with no zero-point, thermal or entropy terms and no spin–orbit coupling. They hold for this slab and coverage, and the slab's size wasn't varied for this case."], "doubts": ["In this step both of the molecule's halves form new bonds. A step in which one atom is taken and the rest escapes as a radical wasn't searched, and may be easier.", "This is one patch of 1.5 nm² of one glass, whose sites differ from each other and from other patches'. It has strained small rings, and hollows about 5 Å deep.", "Some of these results are doubtful; see the notes after them."], "reacting_bonds": {"mechanism_searched": "The reacting Si atom gains Cl, and the O atom from which it parts gains Cl.", "site_and_mechanism": "directly", "bonds_to_form": ["Si74–Cl101", "O63–Cl102"], "bonds_to_break": ["Cl101–Cl102", "Si74–O63"]}, "outcome": "Two saddles were found on the path.", "values": [{"quantity": "barrier", "definition": "The energy of saddle 1 less that of the path's start. It's the path's largest rise from a minimum to a later saddle.", "eV": {"r²SCAN+rVV10": 2.96, "CCSD(T) on a cluster": 3.56, "HSE06-D3(BJ)": 3.19, "rev-vdW-DF2": 2.72, "RPBE": 2.73, "ωB97M-V on a cluster": 3.53}, "agreement": "The slab's 3 methods with dispersion span 0.47 eV, or 16% of r²SCAN+rVV10's value.", "zero_point_term_to_add_eV": {"r²SCAN+rVV10": -0.02}}, {"quantity": "saddle's energy from the gas", "definition": "The energy of saddle 1 less that of the reactants apart. It's negative where the saddle lies below the gas's level.", "eV": {"r²SCAN+rVV10": 2.5, "CCSD(T) on a cluster": 3.07, "HSE06-D3(BJ)": 2.7, "rev-vdW-DF2": 2.26, "RPBE": 2.79, "ωB97M-V on a cluster": 3.05}, "agreement": "The slab's 3 methods with dispersion agree on the sign, and span 0.44 eV, or 18% of r²SCAN+rVV10's value. RPBE, without dispersion, has the same sign as r²SCAN+rVV10.", "zero_point_term_to_add_eV": {"r²SCAN+rVV10": -0.01}}, {"quantity": "reverse barrier", "definition": "The energy of saddle 1 less that of the path's end. It's the largest such rise on the way back from the path's end.", "eV": {"r²SCAN+rVV10": 2.15, "CCSD(T) on a cluster": 2.66, "HSE06-D3(BJ)": 2.38, "rev-vdW-DF2": 1.96, "RPBE": 2.29, "ωB97M-V on a cluster": 2.69}, "agreement": "The slab's 3 methods with dispersion span 0.42 eV, or 20% of r²SCAN+rVV10's value.", "zero_point_term_to_add_eV": {"r²SCAN+rVV10": -0.01}}, {"quantity": "largest rise", "definition": "Each method's own largest rise from one state to a later one, between the reactants and the products, among the states that it calculated. In r²SCAN+rVV10 it's from the path's start to saddle 1.", "eV": {"r²SCAN+rVV10": 2.96, "CCSD(T) on a cluster": 3.56, "HSE06-D3(BJ)": 3.19, "rev-vdW-DF2": 2.72, "RPBE": 2.79, "ωB97M-V on a cluster": 3.53}, "agreement": "The slab's 3 methods with dispersion span 0.47 eV, or 16% of r²SCAN+rVV10's value.", "zero_point_term_to_add_eV": {"r²SCAN+rVV10": -0.02}}, {"quantity": "adsorption energy", "definition": "The energy of the path's start less that of the reactants apart. It's negative where the gas binds, before it reacts. Only places near the reacting sites were searched.", "eV": {"r²SCAN+rVV10": -0.46, "CCSD(T) on a cluster": -0.48, "HSE06-D3(BJ)": -0.49, "rev-vdW-DF2": -0.46, "RPBE": 0.06, "ωB97M-V on a cluster": -0.48}, "agreement": "The slab's 3 methods with dispersion agree on the sign, and span 0.03 eV, or 7% of r²SCAN+rVV10's value. RPBE, without dispersion, has the opposite sign to r²SCAN+rVV10.", "zero_point_term_to_add_eV": {"r²SCAN+rVV10": 0.01}}, {"quantity": "reaction energy"}, {"quantity": "reaction energy to the lowest product found"}, {"quantity": "reaction energy, from a lower form of the surface"}], "rate_constants": {"about": "log₁₀ of rates in s⁻¹ over one saddle at one site, by harmonic transition-state theory. Each takes its method's energies, and r²SCAN+rVV10's quantum vibrations of the atoms that the zero-point terms cover, with those under 50 cm⁻¹ raised to that. The spread is that of the methods with dispersion. It isn't the whole error, since tunnelling, other paths, anharmonic motion and the other atoms' entropy are left out. None is given where a barrier is too low for the theory, or from a molecule that the method binds by under 3kT. They haven't been checked against measurements, and aren't rates of growth or etching.", "tables": [{"of": "From the gas over saddle 1. It's for a free site and an ideal gas at 1 Torr, and holds while adsorbed molecules mostly desorb again. None is given where they would mostly fill the site.", "rates": [{"celsius": 25, "log10_per_second": {"r²SCAN+rVV10": -40.4, "CCSD(T) on a cluster": -50.1, "HSE06-D3(BJ)": -43.8, "rev-vdW-DF2": -36.3, "RPBE": -45.3, "ωB97M-V on a cluster": -49.7}, "spread_in_decades": 13.8}, {"celsius": 250, "log10_per_second": {"r²SCAN+rVV10": -21.9, "CCSD(T) on a cluster": -27.5, "HSE06-D3(BJ)": -23.9, "rev-vdW-DF2": -19.6, "RPBE": -24.8, "ωB97M-V on a cluster": -27.3}, "spread_in_decades": 7.9}, {"celsius": 600, "log10_per_second": {"r²SCAN+rVV10": -12.0, "CCSD(T) on a cluster": -15.3, "HSE06-D3(BJ)": -13.2, "rev-vdW-DF2": -10.6, "RPBE": -13.7, "ωB97M-V on a cluster": -15.2}, "spread_in_decades": 4.7}]}, {"of": "From the path's start over saddle 1. The molecule can desorb instead, so this doesn't rank gases by how readily they react.", "rates": [{"celsius": 25, "log10_per_second": {"r²SCAN+rVV10": -37.9, "CCSD(T) on a cluster": -48.0, "HSE06-D3(BJ)": -41.9, "rev-vdW-DF2": -33.9, "RPBE": null, "ωB97M-V on a cluster": -47.6}, "spread_in_decades": 14.1}, {"celsius": 250, "log10_per_second": {"r²SCAN+rVV10": -16.5, "CCSD(T) on a cluster": -22.3, "HSE06-D3(BJ)": -18.8, "rev-vdW-DF2": -14.2, "RPBE": null, "ωB97M-V on a cluster": -22.0}, "spread_in_decades": 8.1}, {"celsius": 600, "log10_per_second": {"r²SCAN+rVV10": -5.1, "CCSD(T) on a cluster": -8.6, "HSE06-D3(BJ)": -6.5, "rev-vdW-DF2": -3.8, "RPBE": null, "ωB97M-V on a cluster": -8.4}, "spread_in_decades": 4.8}]}, {"of": "Backwards from the path's end over saddle 1.", "rates": [{"celsius": 25, "log10_per_second": {"r²SCAN+rVV10": -24.2, "CCSD(T) on a cluster": -32.8, "HSE06-D3(BJ)": -28.1, "rev-vdW-DF2": -20.9, "RPBE": -26.6, "ωB97M-V on a cluster": -33.3}, "spread_in_decades": 12.4}, {"celsius": 250, "log10_per_second": {"r²SCAN+rVV10": -8.6, "CCSD(T) on a cluster": -13.5, "HSE06-D3(BJ)": -10.8, "rev-vdW-DF2": -6.7, "RPBE": -9.9, "ωB97M-V on a cluster": -13.8}, "spread_in_decades": 7.1}, {"celsius": 600, "log10_per_second": {"r²SCAN+rVV10": -0.3, "CCSD(T) on a cluster": -3.2, "HSE06-D3(BJ)": -1.6, "rev-vdW-DF2": 0.8, "RPBE": -1.1, "ωB97M-V on a cluster": -3.4}, "spread_in_decades": 4.2}]}]}, "states": {"about": "All of these are r²SCAN+rVV10's, unless a key names another method. An atom's number is its place in the cell, and a bonded neighbour is any atom within about 1.3 times the sum of the covalent radii, which at a saddle can be a mere contact. Energies count from the surface before the step, with any arriving gas far away. An imaginary wavenumber is from DFT's curvature along a direction that the optimiser's model gave, so its size is roughly a lower limit. A slab's gap and edges are those of the whole thin slab at its k-points, surface states and underside included, so they aren't the material's own. Where a molecule has no bound empty level, its LUMO is a state of its box. The dipole is the whole cell's, and is positive where its positive end is on top. Bader's charges are from VASP's smooth valence density, in basins that critic2 found, and in tests lay up to 0.23 e from those of our DFT code (about 6% of Si's, and 10% of H's). ", "in_order": [{"state": "the surface before the step", "is": "a minimum", "lengths_Å": {"Si74–O63": 1.64}, "bonded_neighbours_Å": {"O63": "Si48 1.63, Si74 1.64", "Si74": "O77 1.61, O78 1.63, O63 1.64, Cl100 2.01"}, "bader_charges_e": {"O63": -1.61, "Si74": 3.18}, "gap_eV": {"r²SCAN+rVV10": 6.12, "HSE06-D3(BJ)": 7.05}, "band_edges_from_the_vacuum_eV": {"r²SCAN+rVV10": {"highest_filled": -7.85, "lowest_empty": -1.73}, "HSE06-D3(BJ)": {"highest_filled": -8.64, "lowest_empty": -1.58}}, "dipole_e_Å": -0.32, "angles_deg": {"Si74–O63–Si48": 125}}, {"state": "the arriving gas", "is": "a molecule of Cl₂", "lengths_Å": {"Cl101–Cl102": 1.99}, "bonded_neighbours_Å": {"Cl101": "Cl102 1.99", "Cl102": "Cl101 1.99"}, "bader_charges_e": {"Cl101": 0.0, "Cl102": 0.0}, "homo_lumo_gap_eV": {"r²SCAN+rVV10": 3.5, "HSE06-D3(BJ)": 4.8}}, {"state": "the path's start", "is": "a minimum", "energy_eV": -0.46, "lengths_Å": {"Si74–Cl101": 5.81, "O63–Cl102": 4.09, "Cl101–Cl102": 2.0, "Si74–O63": 1.64}, "bonded_neighbours_Å": {"O63": "Si48 1.63, Si74 1.64", "Si74": "O77 1.61, O78 1.63, O63 1.64, Cl100 2.01", "Cl101": "Cl102 2.00", "Cl102": "Cl101 2.00"}, "bader_charges_e": {"O63": -1.61, "Si74": 3.18, "Cl101": 0.0, "Cl102": 0.0, "sum over the atoms from the gas": -0.01}, "gap_eV": {"r²SCAN+rVV10": 3.56, "HSE06-D3(BJ)": 4.89}, "dipole_e_Å": -0.42}, {"state": "saddle 1", "is": "a saddle", "energy_eV": 2.5, "lengths_Å": {"Si74–Cl101": 3.37, "O63–Cl102": 1.95, "Cl101–Cl102": 2.21, "Si74–O63": 2.61}, "angles_deg": {"Cl102–Cl101–Si74": 41, "O63–Si74–Cl101": 87, "Cl101–Cl102–O63": 175, "Si74–O63–Cl102": 57}, "bonded_neighbours_Å": {"O63": "Si48 1.60, Cl102 1.95", "Si74": "O77 1.59, O78 1.59, Cl100 1.99, Cl102 2.24", "Cl101": "Cl102 2.21", "Cl102": "O63 1.95, Cl101 2.21, Si74 2.24"}, "bader_charges_e": {"O63": -1.25, "Si74": 3.09, "Cl101": -0.29, "Cl102": -0.04, "sum over the atoms from the gas": -0.32}, "gap_eV": {"r²SCAN+rVV10": 3.62, "HSE06-D3(BJ)": 4.73}, "dipole_e_Å": -0.53}, {"state": "intermediate 1", "is": "a minimum", "energy_eV": 2.4, "lengths_Å": {"Si74–Cl101": 3.06, "O63–Cl102": 1.87, "Cl101–Cl102": 2.28, "Si74–O63": 3.13}, "other_bonds_since_the_reactants": "Si74–Cl102 formed"}, {"state": "saddle 2", "is": "a saddle", "energy_eV": 2.44, "lengths_Å": {"Si74–Cl101": 2.69, "O63–Cl102": 1.81, "Cl101–Cl102": 2.34, "Si74–O63": 3.34}, "angles_deg": {"Cl102–Cl101–Si74": 51, "O63–Si74–Cl101": 86, "Cl101–Cl102–O63": 175, "Si74–O63–Cl102": 38}, "bonded_neighbours_Å": {"O63": "Si48 1.62, Cl102 1.81", "Si74": "O77 1.59, O78 1.60, Cl100 2.01, Cl102 2.20, Cl101 2.69", "Cl101": "Cl102 2.34, Si74 2.69", "Cl102": "O63 1.81, Si74 2.20, Cl101 2.34"}, "bader_charges_e": {"O63": -1.15, "Si74": 3.07, "Cl101": -0.4, "Cl102": 0.01, "sum over the atoms from the gas": -0.39}, "gap_eV": {"r²SCAN+rVV10": 3.56, "HSE06-D3(BJ)": 4.67}, "dipole_e_Å": -0.46}, {"state": "the path's end", "is": "a minimum", "energy_eV": 0.35, "lengths_Å": {"Si74–Cl101": 2.02, "O63–Cl102": 1.69, "Cl101–Cl102": 3.23, "Si74–O63": 5.04}, "bonded_neighbours_Å": {"O63": "Si48 1.65, Cl102 1.69", "Si74": "O78 1.60, O77 1.61, Cl101 2.02, Cl100 2.03", "Cl101": "Si74 2.02", "Cl102": "O63 1.69"}, "bader_charges_e": {"O63": -1.05, "Si74": 3.1, "Cl101": -0.73, "Cl102": 0.23, "sum over the atoms from the gas": -0.5}, "gap_eV": {"r²SCAN+rVV10": 3.96, "HSE06-D3(BJ)": 5.44}, "dipole_e_Å": -0.29}]}, "structures": {"about": "Positions in Å of the reacting groups and the atoms that hold them, with the vacuum along +z. The minima and saddles are r²SCAN+rVV10's. The slab is periodic in its plane, so two bonded atoms may be printed a cell apart.", "the path's start": "Si48 7.58 2.44 12.02; O63 7.05 2.79 13.51; Si74 7.33 1.89 14.85; O77 6.20 0.74 14.88; O78 8.74 1.07 14.87; Cl100 7.04 2.93 16.55; Cl101 1.58 2.46 15.51; Cl102 3.40 3.28 15.29", "saddle 1": "Si48 7.61 2.52 11.97; O63 7.15 3.15 13.37; Si74 7.37 1.53 15.40; O77 6.66 0.11 15.35; O78 8.84 1.26 14.84; Cl100 7.43 2.33 17.23; Cl101 4.06 1.97 15.88; Cl102 5.64 2.61 14.48", "saddle 2": "Si48 7.55 2.53 11.97; O63 6.85 3.31 13.20; Si74 7.60 1.19 15.67; O77 7.02 -0.27 15.42; O78 8.92 1.21 14.76; Cl100 8.19 1.73 17.51; Cl101 5.12 1.67 16.59; Cl102 6.16 2.53 14.69", "the path's end": "Si48 7.44 2.56 11.95; O63 6.40 3.35 12.95; Si74 8.33 0.14 16.32; O77 7.32 -0.15 15.10; O78 9.83 0.29 15.78; Cl100 8.30 -1.41 17.64; Cl101 7.77 1.81 17.30; Cl102 6.41 2.89 14.57"}, "notes_on_the_results": {"doubts": ["Another proposed path, which might be lower, came to nothing in DFT. A self-consistent calculation didn't converge."]}, "run_times": ["search for the lowest product with the learned potential PET-MAD and D3(BJ), 2 runs (102 atoms): 451 to 621 s each on 16 vCPUs (AMD EPYC, Intel Xeon).", "search for the step's paths with the learned potential PET-MAD and D3(BJ) (102 atoms): 4,431 s on 16 vCPUs (AMD EPYC).", "starts for a second search with the learned potential PET-MAD and D3(BJ) (102 atoms): 380 s on 8 vCPUs (AMD EPYC).", "searches for saddles and their ends with a learned potential, and not DFT (102 atoms): 231 s on one shared H100.", "first guesses at the step's saddles with the learned potential PET-MAD and D3(BJ) (102 atoms): 649 s on 16 vCPUs (AMD EPYC).", "relaxations with a learned potential, and not DFT (102 atoms): 64 s on one shared H100.", "checks of the proposed structures with the learned potential PET-MAD and D3(BJ) (102 atoms): 38 s on 8 vCPUs (AMD EPYC).", "single points of a molecule or a capped cluster in HSE06-D3(BJ), ωB97M-V, r²SCAN+rVV10, in a triple-zeta basis, in PySCF, 6 runs (2 to 13 atoms): 11 to 116 s each on 8 vCPUs (AMD EPYC, Intel Xeon).", "CCSD(T) of a molecule or a capped cluster in a triple-zeta basis, with MP2 in a quadruple-zeta one, in PySCF, 2 runs (2 to 11 atoms): 8 to 123 s each on 8 vCPUs (AMD EPYC, Intel Xeon).", "CCSD(T) of a molecule or a capped cluster in a triple-zeta basis, with MP2 in a quadruple-zeta one, in PySCF, 4 runs (13 atoms): 289 to 578 s each on 16 vCPUs (AMD EPYC, Intel Xeon)."]}